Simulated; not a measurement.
{"formula": "Ta4Nb3Pt", "space_group": "P4/mmm", "property": "Bader charges", "method": {"name": "r²SCAN, with Bader's analysis of the density", "program": "our DFT code", "known_error": "In our tests on over 100 crystals, our DFT code's and VASP's mean charges of an element differed by 0.01 e in the median, and by about 0.3 e at most, in perchlorates, where our DFT code's match a calculation with all the electrons."}, "notes": ["Sites are numbered by element in the order of the structure's list, and are given only where an element's atoms differ by 0.05 e or more.", "A Bader charge is not an oxidation state: in a salt it's usually smaller, and in an alloy it also counts how the atoms share the space.", "Our own script averages the atoms' charges, and gives any maximum of the density on a bond between two like atoms of a non-metal or metalloid to those atoms.", "Electrons between the atoms, as in an electride, count as an atom's unless the density has a maximum there.", "The values leave out spin–orbit coupling."], "values": {"mean_charges_e": {"Ta": 0.31, "Nb": 0.17, "Pt": -1.74}, "charges_of_unlike_sites_e": {"Nb1": 0.11, "Nb2": 0.2}, "mean_basin_volumes_Å3": {"Ta": 17.2, "Nb": 16.4, "Pt": 22.3}}, "structure": {"cell": {"a": 6.498, "c": 3.323}, "sites": [["Ta", "4j", 0.249, 0.249, 0], ["Nb", "1b", 0, 0, 0.5], ["Nb", "2e", 0, 0.5, 0.5], ["Pt", "1d", 0.5, 0.5, 0.5]], "relaxed_in": "r²SCAN", "starting_structure": "a calculated one from the Alexandria database"}, "ground_state": {"method": "r²SCAN", "program": "our DFT code", "energy_above_hull_meV_per_atom": 6, "magnetic_order": "none"}, "run_times": {"this_property": ["Our DFT code, r²SCAN single point with Bader charges (8 atoms, 648 k-points): 37 s on 4 vCPUs (AMD EPYC)."]}}